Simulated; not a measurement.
{"formula": "La3BiN", "space_group": "P6_3/mmc", "property": "electric field gradients and quadrupole couplings", "method": {"name": "r²SCAN+rVV10", "program": "dft", "known_error": "In our tests on 74 crystals, none a known magnet or with a U, 83 quadrupole couplings lay typically 10% from the measured ones, but small ones can be far off, and in four salts with nearly degenerate d orbitals Fe's Mössbauer splittings were mostly 1.6 to 3 times too large."}, "notes": ["The gradients are for atoms at rest. Vzz is the tensor's principal value of largest size. A coupling is the size of eQVzz/h, for the isotope's tabulated quadrupole moment Q (Stone, IAEA, INDC(NDS)-0833, 2021, and for Bi arXiv:2503.19488). The gradients are calculated with harder PAW data than usual, which can change the gradients at elements other than Bi by about a tenth.", "Spin–orbit coupling is left out, which can move the gradients at and beside Bi. In our tests it moved some heavy elements' by next to nothing, and Bi's in Bi₂Se₃ by over half.", "The gradients are those of the magnetic state, whose order, uneven filling of the orbitals or slight distortion can give a site a gradient or an asymmetry that the structure's symmetry forbids. Where it makes a site's atoms differ, the largest is given. An NQR line leaves out the hyperfine field of that order, which would split it."], "caution": "Some of these results are doubtful; see the notes after them.", "values": {"sites": {"La": {"Vzz_1e21_V_per_m2": 11.3, "asymmetry": 0.43, "isotope": "139La", "quadrupole_coupling_size_MHz": 56.3, "highest_NQR_line_MHz": 11.8}, "Bi": {"Vzz_1e21_V_per_m2": -1.59, "asymmetry": 0.0, "Vzz_axis": "along c", "isotope": "209Bi", "quadrupole_coupling_size_MHz": 16.3, "highest_NQR_line_MHz": 2.71}, "N": {"Vzz_1e21_V_per_m2": -0.62, "asymmetry": 0.0, "isotope": "14N", "quadrupole_coupling_size_MHz": 0.305, "highest_NQR_line_MHz": 0.228}}}, "structure": {"cell": {"a": 7.139, "c": 6.001}, "sites": [["La", "6h", 0.8363, 0.6726, 0.25], ["Bi", "2c", "1/3", "2/3", 0.25], ["N", "2a", 0, 0, 0]], "relaxed_in": "r²SCAN+rVV10", "starting_structure": "a calculated one from the Open Quantum Materials Database"}, "ground_state": {"method": "r²SCAN+rVV10", "program": "dft", "energy_above_hull_meV_per_atom": 19, "magnetic_order": "ferromagnetic", "kind_of_order_is_decided_in_this_method": false}, "notes_on_the_results": {"notes": ["By Löwdin's projections, Bi's p orbital along the axis of Vzz holds 1.27 electrons, and the two across it 1.23 each on average. These counts move charge from anions to cations, so they compare only between sites with like neighbours, and to about 0.03 electron. In our tests an imbalance of under 0.2 electron followed the gradient poorly.", "At La and N, a coarser mesh of k-points may change the gradient by up to a quarter, or by 0.04 × 10²¹ V/m² where it is small.", "The remaining notes are on the crystal's structure and ground state.", "The magnetic order is undecided, since a rougher run with opposed spins, which are slight within the atomic spheres, ended near or below parallel spins and wasn't followed up. DFT often gives a metal weak moments that the real one lacks, so this one's may not be real."]}, "run_times": {"this_property": ["r²SCAN+rVV10 single point with electric field gradients, 2 runs (10 atoms, spin-polarised, 800 eV cutoff): 86 s (891 k-points) and 3.1 min (2,016 k-points) on 16 vCPUs (AMD EPYC).", "r²SCAN+rVV10 single point (10 atoms, 392 k-points, spin-polarised): 36 s on 16 vCPUs (AMD EPYC).", "Together these used 83 vCPU-minutes."]}}